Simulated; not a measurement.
{"formula": "MgNiCuIn", "space_group": "F-43m", "property": "optical response and colour of a metal", "method": {"name": "r²SCAN", "program": "dft", "known_error": "In our tests on 21 metals, its reflectance near 633 nm missed the measured one by 4 percentage points in the median, but by 19 to 28 in copper, TiN and AuAl₂, and in an earlier test by 38 in VN."}, "notes": ["The spectrum is that of independent particles, without local fields or spin–orbit coupling. The free electrons' damping isn't calculated, but taken as 0.1 eV. The transitions between bands are smeared by 0.1 eV, and their lifetimes, which would smooth peaks and dips, are left out.", "A reflectance is a flat surface's at normal incidence, and the colour is that of its mirror reflection in daylight. They and ε are means over polarisations. The film is free-standing and has that mean ε, and the sunlight is AM1.5G. The sphere is far smaller than the wavelength, and a value for a range is a mean over photon energy. The dip is the lowest clear local minimum from 390 to 750 nm, and its place is only rough.", "r²SCAN puts the filled d bands of Cu too high, so any transitions from them begin too low, in a true metal by some tenths of an eV.", "The lowest plasmon is taken as the first energy at which ε₁ rises through zero with an ε₂ under 2, or under 5 if that zero is sharp. The strongest peak of energy loss can lie far higher. Over 8 eV ε₁ often grazes zero, so the plasmon can be many eV wide, and another zero could have counted. Its energy hasn't been tested against measurement."], "structure": {"cell": {"a": 6.204}, "sites": [["Mg", "4a", 0, 0, 0], ["Ni", "4c", 0.25, 0.25, 0.25], ["Cu", "4d", 0.75, 0.75, 0.75], ["In", "4b", 0.5, 0.5, 0.5]], "relaxed_in": "r²SCAN", "starting_structure": "a calculated one from the Open Quantum Materials Database"}, "values": {"unscreened_plasma_energy_of_free_electrons_eV": 7.27, "lowest_plasmon_eV": 13.11, "interband_onset_eV": null, "reflectance_percent": {"450 nm": 65, "550 nm": 49, "633 nm": 35, "650 nm": 37}, "permittivity_at_633_nm": {"ε1": 2.9, "ε2": 8.8}, "dip_in_reflectance": {"wavelength_nm": 630, "reflectance_percent": 35}, "interband_ε2": {"0.5 eV": 27, "0.75 eV": 7.3, "1 eV": 4.0, "1.25 eV": 3.8, "1.5 eV": 6.2, "2 eV": 8.7, "3 eV": 9.9, "5 eV": 7.5}, "colour_CIELAB": {"L*": 75, "a*": -7, "b*": -16, "C*": 17}, "sunlight_absorbed_by_an_opaque_piece_percent": 34, "daylight_through_a_10_nm_film_percent": 26, "absorption_of_a_small_sphere_in_water_um2_per_um3": {"400 to 700 nm": 16, "700 to 1350 nm": 8.5}, "mean_interband_ε2_from_800_to_2500_nm": 7.0}, "ground_state": {"method": "r²SCAN", "program": "dft", "energy_above_hull_meV_per_atom": 44, "magnetic_order": "none"}, "notes_on_the_results": {"notes": ["The mean ε₁ first rises through zero at 1.87 eV, but with an ε₂ of 8.4 that is too damped to count as a plasmon. The lowest zero that is sharp, or has little loss, is the plasmon at 13.11 eV.", "Up to 8 eV, the mean ε₂ of the transitions between bands has a local peak of 25 at 2.5 eV. It is already over 1 at 0.3 eV, the lowest energy that is looked at, so no onset is given. A clear window, in which it stays under 1 just above the plasmon, is looked for only where the plasmon lies under 5 eV.", "Between 0.5 and 5 eV, a small sphere of it in water absorbs with its most prominent peak at 1.77 eV, where its cross-section for each volume is 22 μm² per μm³ and ε is −2.5 + 8.4i. By 5 eV that cross-section has risen further, to 72. The sphere's plasmon needs ε₁ near −3.5 and a small ε₂."]}, "run_times": {"this_property": ["r²SCAN single point with independent-particle optics (4 atoms, 1,024 k-points, 55 bands, k·p interpolation between the k-points): 27 s on 4 vCPUs (AMD EPYC)."]}}